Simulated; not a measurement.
{"step": "BHOC(CH3)(CHC(CH3)(O))* → acac* + BH*", "abbreviations": {"acac": "acetylacetonate, C5H7O2"}, "face": "Mo(110)", "about": "Part of a network of reactions for the thermal atomic layer deposition of Mo on itself. The slab was cut from the crystal at rev-vdW-DF2's lattice (a = 3.149 Å), and is 6.7 Å thick, with its lowest 50% of atoms held. In rev-vdW-DF2's tests of this slab with Cl, CO and an adatom, a finer k-mesh than the energies' moved an energy of adsorption by up to 0.03 eV (1.5%), a wider cell (where the site was the same) by 0.02 eV (0.8%), and more held layers by 0.02 eV (0.9%), where the percentages are of those energies' mean size. ", "method": "Plane-wave PAW DFT in our DFT code. rev-vdW-DF2 made the structures and vibrations, from starts that learned potentials proposed, and r²SCAN+rVV10, optB88-vdW and RPBE are single points on those structures. optB88-vdW is close kin to rev-vdW-DF2, so their agreement shows little, and RPBE has no dispersion, so it binds large fragments too weakly. A star marks what is adsorbed. Each fragment is alone in its cell on a clean face, where a film that grows is crowded and rough. Energies are electronic, with no zero-point energy unless they say so. The slab is Mo64, with its lowest 32 atoms held, in a cell of 1.12 nm² by 25 Å, with a dipole correction. Its k-mesh is 2×2 shifted for structures and 3×3 for energies, which are extrapolated from a Gaussian smearing of 0.2 eV. Each energy had a search for lower electronic states. rev-vdW-DF2's also tested for a magnet, and the other methods have spin only where it found one. Wavenumbers are with the slab held still, so by the reduced mass the stretch of a bond to one of its atoms is too low, by up to about half where that atom is much the lighter. Reactants and products are each at their lowest found, and apart, from runs that aren't among those timed here. Atoms count as bonded within 1.22 times the sum of their covalent radii plus 0.1 Å, and hollows of different stacking aren't told apart.", "search": "The learned potential PET-MAD began 18 scans and 40 guesses with the bonds half made, and refined the lowest, which it also tried at 24 other places. Another learned potential climbed from 32 copies of the lowest tops. DFT tried 2 of the lowest paths, and a lower one may exist. Moves between sites and conformers are taken to be faster than the step. One calculator jumped between all these structures, which is the likely cause of any warning on its trajectory's energy.", "known_errors": ["Against 15 barriers of small molecules on Ru, Rh, Ir and NiAl, derived from measurements (three are those of functionals that match molecular beams, one of them RPBE), the mean absolute error was 0.41 eV (46% of the mean size) in rev-vdW-DF2, 0.50 (55%) in r²SCAN+rVV10, 0.35 (39%) in optB88-vdW and 0.16 (18%) in RPBE. On average rev-vdW-DF2 put the 7 from the gas 0.56 eV (77%) too low, the 5 splittings on the surface 0.29 eV (31%) too low and the 3 recombinations 0.28 eV (22%) too high. In rev-vdW-DF2, 29 differences between them of over 0.2 eV (0.87 on average) were 58% off, and 86% had the right sign. So rev-vdW-DF2 missed our pass mark (0.2 eV and 25%, with differences under 50% off and 85% right in sign). RPBE met it. Trends between faces are barely tested. No measured case had a halogen, a precursor or a large ligand, or was on Mo or a silicide.", "A random 162 steps were searched again on PET-MAD alone, about three times as hard and from another seed. In rev-vdW-DF2 its top was over 0.1 eV lower (about 14% of a typical barrier) in 24, and that much higher in 11. Only 10 of the lower ones were converged saddles that lead to the products, and those were at most 0.5 eV lower.", "As a test of the program alone, VASP made r²SCAN+rVV10 single points on the same structures for 1099 steps of smaller fragments without spin. Its barriers differed from our DFT code's by a mean 0.004 eV (0.6% of their mean size), and by at most 0.03."], "outcome": "The top is a saddle that was converged on DFT's forces, with a negative curvature along its mode. DFT relaxations from its two sides gave the structures before and after it. Those could stop at 0.05 eV/Å, so either may be a shelf and no true minimum.", "top_above_the_reactants_eV": {"rev-vdW-DF2": 0.94, "r²SCAN+rVV10": 0.89, "optB88-vdW": 0.96, "RPBE": 1.07, "range": "0.18 eV, 19% of their mean size (0.07 eV without RPBE)"}, "reaction_energy_eV": {"rev-vdW-DF2": -0.18, "r²SCAN+rVV10": -0.32, "optB88-vdW": -0.21, "RPBE": -0.14, "range": "0.18 eV, 85% of their mean size (0.14 eV without RPBE)", "signs": "agree"}, "rates": {"about": "By transition-state theory, at kT/h over the highest in free energy of the top and the two sides, with no tunnelling, diffusion or count of equivalent paths. Where two fragments meet, a constant is per site, and is to be multiplied by both coverages. The adsorbate's atoms vibrate harmonically on a rigid slab, with imaginary modes and those under 50 cm⁻¹ raised to that, which understates the entropy of what is loosely bound.", "°C": [200, 300, 400], "forward": {"rev-vdW-DF2_zero_point_change_to_the_top_eV": -0.07, "rev-vdW-DF2_prefactor_over_the_top_at_300_°C_per_s": "5.0e+12", "log10_rate_constant_per_s": {"rev-vdW-DF2": [3.4, 5.1, 6.2], "r²SCAN+rVV10": [3.9, 5.5, 6.6], "optB88-vdW": [3.1, 4.8, 6.1], "RPBE": [2.0, 3.9, 5.3], "range": [1.9, 1.6, 1.3], "range_without_RPBE": [0.8, 0.7, 0.5]}}, "backward": {"rev-vdW-DF2_zero_point_change_to_the_top_eV": -0.04, "rev-vdW-DF2_prefactor_over_the_top_at_300_°C_per_s": "4.8e+12", "log10_rate_constant_per_s": {"rev-vdW-DF2": [1.1, 3.1, 4.6], "r²SCAN+rVV10": [0.2, 2.4, 3.9], "optB88-vdW": [0.6, 2.7, 4.2], "RPBE": [0.2, 2.4, 4.0], "range": [0.9, 0.7, 0.7], "range_without_RPBE": [0.9, 0.7, 0.7]}}}, "in_rev-vdW-DF2": {"apart": {"BHOC(CH3)(CHC(CH3)(O))*": "B to 3 Mo; H to 1 Mo; C to 1 Mo (×2); C to 2 Mo; O to 2 Mo", "BH*": "B to 4 Mo; H to 1 Mo", "acac*": "C to 1 Mo (×2); O to 2 Mo (×2); C to 2 Mo"}, "along_the_path": {"before": {"eV_against_the_top_on_the_structures_mesh": -0.72, "parting_B1–O3_Å": 1.42, "bonded": "B to 3 Mo; H to 1 Mo (×2); O to 1 Mo; C to 1 Mo (×2); C to 3 Mo; O to 3 Mo"}, "top": {"eV_against_the_top_on_the_structures_mesh": 0.0, "parting_B1–O3_Å": 1.91, "bonded": "B to 4 Mo; O to 2 Mo (×2); C to 2 Mo (×3)"}, "after": {"eV_against_the_top_on_the_structures_mesh": -0.59, "parting_B1–O3_Å": 2.86, "bonded": "B to 3 Mo; O to 3 Mo; C to 2 Mo (×3); O to 2 Mo"}}, "at_the_top": {"bonds_to_the_slab_Å": {"B1–Mo(s)": [2.18, 2.37, 2.64, 2.67], "O3–Mo(s)": [2.18, 2.21], "C4–Mo(s)": [2.33, 2.59], "C9–Mo(s)": [2.22, 2.42], "C11–Mo(s)": [2.31, 2.69], "O16–Mo(s)": [2.15, 2.15]}, "own_bonds_Å": {"B1–H2": 1.2, "O3–C4": 1.45, "C4–C5": 1.51, "C4–C9": 1.48, "C9–C11": 1.47, "C11–C12": 1.51, "C11–O16": 1.41}, "bader_charge_e": -2.08, "bader_charges_e": {"B1": 0.33, "O3": -1.09, "C4": 0.19, "C5": 0.04, "C9": -0.33, "C11": 0.29, "C12": 0.04, "O16": -1.08}, "work_function_eV": {"clean": 4.84, "with_it": 4.29}, "d_band_centre_of_the_bonded_atoms_when_clean_eV": -0.21, "largest_move_of_a_slab_atom_Å": 0.16, "wavenumbers_cm-1": "340i 90 117 125 167 191 204 223 274 290 305 319 342 372 396 435 463 517 523 529 558 704 735 815 858 904 946 989 1018 1042 1085 1103 1197 1257 1346 1358 1408 1414 1426 1438 2522 2531 2911 2918 2994 3007 3044 3060", "structure_Å": "B1 0.00 0.00 1.60; H2 0.10 -0.22 2.78; O3 -0.38 1.87 1.71; C4 -1.58 2.60 2.04; C5 -2.25 1.98 3.25; H6 -2.19 0.88 3.18; H7 -1.75 2.30 4.18; H8 -3.31 2.26 3.30; C9 -1.37 4.06 1.88; H10 -0.32 4.44 2.09; C11 -2.45 5.04 2.07; C12 -3.40 5.05 3.25; H13 -3.97 4.12 3.33; H14 -4.12 5.87 3.12; H15 -2.85 5.21 4.19; O16 -2.09 6.36 1.72; Mo(s) -1.75 1.35 0.09; Mo(s) -0.85 -1.22 0.00; Mo(s) 1.06 1.47 0.07; Mo(s) 1.88 -1.03 0.05; Mo(s) -2.67 3.90 0.08; Mo(s) 0.15 4.07 0.00; Mo(s) -3.51 6.57 0.12; Mo(s) -0.76 6.58 0.05"}}, "run_times": ["a search for a fragment's poses with the learned potential PET-MAD (80 atoms): 537 s on 16 vCPUs (AMD EPYC).", "a search for a step's saddles with the learned potential PET-MAD (80 atoms): 344 s on 16 vCPUs (AMD EPYC).", "rev-vdW-DF2 search for a saddle and its ends in our DFT code, with the learned potential PET-MAD choosing the steps (80 atoms): 1,614 s on 16 vCPUs (Intel Xeon).", "rev-vdW-DF2 relaxation of a slab in our DFT code (64 atoms): 29 s on 16 vCPUs (AMD EPYC).", "rev-vdW-DF2 single point on a slab in our DFT code, with a search for lower electronic states, 3 runs (64 to 80 atoms): 20 to 953 s each on 16 vCPUs (AMD EPYC, Intel Xeon).", "r²SCAN+rVV10 single point on a slab in our DFT code, with a search for lower electronic states, 2 runs (64 to 80 atoms): 166 to 292 s each on 16 vCPUs (AMD EPYC, Intel Xeon).", "optB88-vdW single point on a slab in our DFT code, with a search for lower electronic states, 2 runs (64 to 80 atoms): 41 to 86 s each on 16 vCPUs (AMD EPYC, Intel Xeon).", "RPBE single point on a slab in our DFT code, with a search for lower electronic states, 2 runs (64 to 80 atoms): 45 to 129 s each on 16 vCPUs (AMD EPYC, Intel Xeon).", "searches for saddles and their ends with a learned potential, and not DFT (80 atoms): 25 s on one shared H100.", "rev-vdW-DF2 force constants of an adsorbate by finite differences in our DFT code, 3 runs (80 atoms): 539 to 1,378 s each on 16 vCPUs (AMD EPYC, Intel Xeon)."]}